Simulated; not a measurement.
{"formula": "KFe(CO3)2", "space_group": "R-3", "property": "band gap", "method": {"name": "HSE06, without phonons or spin–orbit coupling", "program": "dft", "known_error": "In our tests on 44 magnetic insulators of 3d metals, HSE06 missed the measured gap, mostly an edge of absorption, by 0.7 eV on average, and was usually too wide."}, "notes": ["Whether the gap is direct is judged in the zone of the magnetic cell, which is twice as large as the crystal's primitive cell and folds its bands.", "Excitations within a partly filled d shell can absorb light far below this gap.", "The remaining notes are on the crystal's structure and ground state.", "A non-collinear magnetic order, of which none was calculated, may be lower.", "r²SCAN+U can choose the wrong magnetic order, or give one to a crystal that really has none."], "values": {"band_gap_eV": 3.55, "gap_type": "indirect", "least_direct_gap_eV": 3.67, "sizes_of_the_largest_moments_within_atomic_spheres_μB": {"Fe": 4.1}}, "structure": {"cell": {"a": 4.845, "c": 18.02}, "sites": [["K", "3a", 0, 0, 0], ["Fe", "3b", 0, 0, 0.5], ["C", "6c", 0, 0, 0.2294], ["O", "18f", 0.0455, 0.4331, 0.8979]], "relaxed_in": "r²SCAN+U (U = 2.5 eV on Fe)", "starting_structure": "a calculated one from the Alexandria database"}, "ground_state": {"method": "r²SCAN+U", "program": "dft", "energy_above_hull_meV_per_atom": 0, "band_gap_eV": 2.42, "magnetic_order": "antiferromagnetic"}, "run_times": {"this_property": ["HSE06 single point with band energies (20 atoms, 40 k-points, bands at 6 k-points, spin-polarised): 36 s on 16 vCPUs (AMD EPYC)."]}}